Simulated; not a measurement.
{"title": "HCl breaking the Ge–Ge back bond of (*Ge)₂GeF₂, on Ge(111), with one F on each top Ge atom (after 1 F₂)", "sort": "cleavage of a back bond", "process": "chemical etching, by neutral molecules or atoms in a vacuum, with no ions, light or solvent", "equation": "(*Ge)₂GeF₂ + HCl(g) → (*Ge)GeClF₂ + *GeH", "notation": "A star marks an atom that is bound to the rest of the solid, a dot a dangling bond, and (g) one molecule or atom in the gas.", "surface": "Ge(111), with one F on each top Ge atom. It was made from the H-ended face, with F in place of each H. The surface had already been through (*Ge)₃GeF + F₂(g) → (*Ge)₂GeF₂ + *GeF. Each earlier step gave the lowest such product that a search found, whatever its barrier.", "molecules": ["HCl, hydrogen chloride"], "series": [{"series": "A molecule breaks one of a surface atom's bonds (the proton's relay: none; the surface: Ge(111), with one F on each top Ge atom; the site: 1; the bond: to *Ge (a back bond); the atom's end groups: F₂; the atom's bonds to the solid: 2; the earlier steps: 1 × F₂)", "what_changes": "the etchant", "here": "HCl"}, {"series": "A molecule breaks one of a surface atom's bonds (the etchant: HCl; the proton's relay: none; the atom's end groups: F₂; the atom's bonds to the solid: 2; the earlier steps: 1 × F₂; the kind of bond: one to the solid)", "what_changes": "the surface and its site", "here": "Ge(111), with one F on each top Ge atom; site 1; (*Ge)₂GeF₂; bond to *Ge (a back bond)"}, {"series": "A molecule breaks one of a surface atom's bonds (the etchant: HCl; the proton's relay: none; the surface: Ge(111), with one F on each top Ge atom; the site: 1; the atom's end groups at first: F; the kind of bond: one to the solid; the earlier steps' gas: F₂)", "what_changes": "the number of earlier steps on that atom", "here": "1, (*Ge)₂GeF₂, bond to *Ge (a back bond)"}], "method": {"slab": "The slab was cut from the bulk crystal, with 3 bilayers and an H-capped back. The lowest bilayer and its H are held. For this record DFT relaxed all but the 27 held atoms of the slab's 74 (Ge₅₄H₉F₁₁), in a periodic cell of 12.00 by 12.00 Å at 120° (1.25 nm²) that is 25 Å high.", "dft": "Plane-wave PAW DFT, with a cutoff of 570 eV (around which the plane waves fade out), a 2×2 mesh of k-points shifted from Γ by 0.5 and 0.5 of a step, Gaussian smearing of 0.01 eV and a dipole correction. Each gas is one molecule in a box, at the same cutoff. Structures were converged on r²SCAN+rVV10's own forces, to 0.03 eV/Å unless a doubt says otherwise, by our optimiser, in which a learned potential only chooses the next point. Each energy is then a single point with a search for lower electronic states, magnetic ones included. The values in HSE06-D3(BJ), rev-vdW-DF2 and RPBE are such single points on r²SCAN+rVV10's structures, and not those methods' own minima or saddles. RPBE has no dispersion term, so can put a state that dispersion binds, as it does a large adsorbed molecule, far too high.", "search": "Paths were searched with the potential PET-MAD (PET-MAD-S 1.6, learned from r²SCAN without spin), with D3(BJ) added. From 2 choices of reacting atoms it relaxed 99 poses with the bonds half made, tried to climb from 8 of them to saddles, and drove the bonds from 26 other starts, and found 3 paths, repeats included. 4 of the lowest paths were then tried in DFT. The record gives one that runs downhill from the gas if there is one, and otherwise the lowest, preferring those without side reactions. Each saddle has a negative curvature in DFT, and was followed down on both sides. A lower path, or another reaction altogether, may exist. Any barrier between the gas and the path's start wasn't searched for in DFT. Beside those counts, a second search from 23 new starts, with another learned potential, offered DFT one further path. The path that is given came from it. The lowest product was also sought by a second search, from new starts.", "zero_point_terms": "They are harmonic, from the vibrations of 11 atoms at and around the reacting bonds, with all the others held.", "warnings": "The optimiser's points go through the program's interface for dynamics, which can warn of a trajectory's energy whenever the search jumps to an unrelated structure. A real change of electronic state at a given structure shows against its single point, and is then listed as a doubt."}, "known_errors": ["Where 17 saddles from the same search were set against experiments, mostly for small molecules on silicon and metals, r²SCAN+rVV10's energy from the gas was off by 0.38 eV on average (70% of their mean size), and too low in 16. Against seven measured activation energies of eliminations from silanes, halodisilanes and germanes in the gas, r²SCAN+rVV10 with zero-point terms was off by 0.18 eV on average (8%), and missed our mark on the changes between like reactions (0.28 eV off, or about 100% of their mean size). On those molecules ωB97M-V (7%) and CCSD(T) (5%) met our marks. The highest step of one atom's removal didn't predict the measured activation energies of eight whole etches of Si and SiO₂, and missed our mark. Three of those, all by halogens or their atoms, had a stage for which no path to a stable product was found, and the other five were off by 0.8 eV on average (about 80%).", "In a random 44 steps with a whole barrier, a harder search from another seed moved that by a mean 0.04 eV (3%), and lowered no highest saddle by over 0.05 eV, but in two it found only a barrier 0.3 or 0.5 eV (5 or 48%) higher. Of eight with a partial or stray path, it lowered one by 1.05 eV (75% of those barriers' mean). Of 11 with no barrier, it gave a saddle in one. ", "Energies are electronic ones, extrapolated to no smearing, with no zero-point, thermal or entropy terms and no spin–orbit coupling. They hold for this slab and coverage, and the slab's size wasn't varied for this case.", "A surface that earlier steps prepared may not be in its lowest form. "], "doubts": ["In the surface before the step F74 lies 1.8 Å under Ge46, where it may not get directly from the gas.", "Some of these results are doubtful; see the notes after them."], "reacting_bonds": {"mechanism_searched": "The reacting Ge atom gains Cl, and the Ge atom from which it parts gains H.", "site_and_mechanism": "directly", "bonds_to_form": ["Ge46–Cl75", "Ge40–H76"], "bonds_to_break": ["Cl75–H76", "Ge46–Ge40"]}, "outcome": "Two saddles were found on the path.", "values": [{"quantity": "barrier", "definition": "The energy of saddle 2 less that of the adsorbed complex. It's the path's largest rise from a minimum to a later saddle. The path itself starts 0.04 eV above the latter, and no barrier between those two was calculated.", "eV": {"r²SCAN+rVV10": 1.24, "HSE06-D3(BJ)": 1.3, "rev-vdW-DF2": 0.85, "RPBE": 0.85}, "agreement": "The slab's 3 methods with dispersion span 0.45 eV, or 36% of r²SCAN+rVV10's value.", "zero_point_term_to_add_eV": {"r²SCAN+rVV10": -0.04}}, {"quantity": "saddle's energy from the gas", "definition": "The energy of saddle 2 less that of the reactants apart. It's negative where the saddle lies below the gas's level.", "eV": {"r²SCAN+rVV10": 0.98, "HSE06-D3(BJ)": 1.1, "rev-vdW-DF2": 0.65, "RPBE": 1.04}, "agreement": "The slab's 3 methods with dispersion agree on the sign, and span 0.45 eV, or 46% of r²SCAN+rVV10's value. RPBE, without dispersion, has the same sign as r²SCAN+rVV10.", "zero_point_term_to_add_eV": {"r²SCAN+rVV10": 0.0}}, {"quantity": "reverse barrier", "definition": "The energy of saddle 2 less that of the path's end. It's the largest such rise on the way back from the path's end.", "eV": {"r²SCAN+rVV10": 1.04, "HSE06-D3(BJ)": 1.05, "rev-vdW-DF2": 0.59, "RPBE": 0.58}, "agreement": "The slab's 3 methods with dispersion span 0.46 eV, or 44% of r²SCAN+rVV10's value.", "zero_point_term_to_add_eV": {"r²SCAN+rVV10": -0.06}}, {"quantity": "largest rise", "definition": "Each method's own largest rise from one state to a later one, between the reactants and the products, among the states that it calculated. In r²SCAN+rVV10 it's from the adsorbed complex to saddle 2.", "eV": {"r²SCAN+rVV10": 1.24, "HSE06-D3(BJ)": 1.3, "rev-vdW-DF2": 0.85, "RPBE": 1.04}, "agreement": "The slab's 3 methods with dispersion span 0.45 eV, or 36% of r²SCAN+rVV10's value.", "zero_point_term_to_add_eV": {"r²SCAN+rVV10": -0.04}}, {"quantity": "adsorption energy", "definition": "The energy of the adsorbed complex less that of the reactants apart. It's negative where the gas binds, before it reacts. Only places near the reacting sites were searched.", "eV": {"r²SCAN+rVV10": -0.26, "HSE06-D3(BJ)": -0.2, "rev-vdW-DF2": -0.2, "RPBE": 0.19}, "agreement": "The slab's 3 methods with dispersion agree on the sign, and span 0.06 eV, or 23% of r²SCAN+rVV10's value. RPBE, without dispersion, has the opposite sign to r²SCAN+rVV10.", "zero_point_term_to_add_eV": {"r²SCAN+rVV10": 0.05}}, {"quantity": "reaction energy", "definition": "The energy of the path's end less that of the reactants apart. It's negative where the step releases energy. The product is the minimum in which this path ends, and may not be the lowest.", "eV": {"r²SCAN+rVV10": -0.06, "HSE06-D3(BJ)": 0.05, "rev-vdW-DF2": 0.06, "RPBE": 0.46}, "agreement": "The slab's 3 methods with dispersion disagree on the sign, and span 0.12 eV. RPBE, without dispersion, has the opposite sign to r²SCAN+rVV10.", "zero_point_term_to_add_eV": {"r²SCAN+rVV10": 0.06}}, {"quantity": "reaction energy to the lowest product found", "definition": "The same equation's energy, to the lowest product of a separate search over sites and conformers, which a learned potential proposed and DFT relaxed. No path to that product was calculated. This case's series take this value. Its route or site: directly. In it Ge37 is bonded to H76, Ge52, Ge47 and Ge28; Ge46 is bonded to F73, F64, Cl75 and Ge40; Cl75 is bonded to Ge46; H76 is bonded to Ge37.", "eV": {"r²SCAN+rVV10": -0.14, "HSE06-D3(BJ)": -0.02, "rev-vdW-DF2": -0.04, "RPBE": 0.3}, "agreement": "The slab's 3 methods with dispersion agree on the sign, and span 0.12 eV, or 86% of r²SCAN+rVV10's value. RPBE, without dispersion, has the opposite sign to r²SCAN+rVV10."}], "rate_constants": {"about": "log₁₀ of rates in s⁻¹ over one saddle at one site, by harmonic transition-state theory. Each takes its method's energies, and r²SCAN+rVV10's quantum vibrations of the atoms that the zero-point terms cover, with those under 50 cm⁻¹ raised to that. The spread is that of the methods with dispersion. It isn't the whole error, since tunnelling, other paths, anharmonic motion and the other atoms' entropy are left out. None is given where a barrier is too low for the theory, or from a molecule that the method binds by under 3kT. They haven't been checked against measurements, and aren't rates of growth or etching.", "tables": [{"of": "From the gas over saddle 2. It's for a free site and an ideal gas at 1 Torr, and holds while adsorbed molecules mostly desorb again. None is given where they would mostly fill the site.", "rates": [{"celsius": 25, "log10_per_second": {"r²SCAN+rVV10": -13.3, "HSE06-D3(BJ)": -15.3, "rev-vdW-DF2": -7.7, "RPBE": -14.3}, "spread_in_decades": 7.6}, {"celsius": 250, "log10_per_second": {"r²SCAN+rVV10": -6.0, "HSE06-D3(BJ)": -7.2, "rev-vdW-DF2": -2.8, "RPBE": -6.6}, "spread_in_decades": 4.4}, {"celsius": 600, "log10_per_second": {"r²SCAN+rVV10": -2.0, "HSE06-D3(BJ)": -2.7, "rev-vdW-DF2": -0.1, "RPBE": -2.4}, "spread_in_decades": 2.6}]}, {"of": "From the adsorbed complex over saddle 2. The molecule can desorb instead, so this doesn't rank gases by how readily they react.", "rates": [{"celsius": 25, "log10_per_second": {"r²SCAN+rVV10": -7.6, "HSE06-D3(BJ)": -8.6, "rev-vdW-DF2": -1.0, "RPBE": null}, "spread_in_decades": 7.6}, {"celsius": 250, "log10_per_second": {"r²SCAN+rVV10": 1.2, "HSE06-D3(BJ)": 0.6, "rev-vdW-DF2": 5.0, "RPBE": null}, "spread_in_decades": 4.4}]}, {"of": "Backwards from the path's end over saddle 2.", "rates": [{"celsius": 25, "log10_per_second": {"r²SCAN+rVV10": -3.6, "HSE06-D3(BJ)": -3.7, "rev-vdW-DF2": 4.0, "RPBE": 4.2}, "spread_in_decades": 7.7}, {"celsius": 250, "log10_per_second": {"r²SCAN+rVV10": 3.9, "HSE06-D3(BJ)": 3.8, "rev-vdW-DF2": 8.2, "RPBE": 8.3}, "spread_in_decades": 4.4}, {"celsius": 600, "log10_per_second": {"r²SCAN+rVV10": 7.9, "HSE06-D3(BJ)": 7.8, "rev-vdW-DF2": 10.5, "RPBE": 10.5}, "spread_in_decades": 2.7}]}]}, "states": {"about": "All of these are r²SCAN+rVV10's, unless a key names another method. An atom's number is its place in the cell, and a bonded neighbour is any atom within about 1.3 times the sum of the covalent radii, which at a saddle can be a mere contact. Energies count from the surface before the step, with any arriving gas far away. An imaginary wavenumber is from DFT's curvature along a direction that the optimiser's model gave, so its size is a lower limit. Stiff vibrations are the harmonic ones above 1300 cm⁻¹, of the atoms around the reacting bonds alone. Bader's charges are left out where their basins were doubtful, and on a slab with covalent bonds between like atoms, where their signs can mislead. Löwdin's are on another scale, and are too positive by the electrons that their orbitals miss, as their mean shows. A slab's gap and edges are those of the whole thin slab at its k-points, surface states and underside included, so they aren't the material's own. Those points omit Γ, so they can overstate even the slab's gap, and serve only to compare states. Where a molecule has no bound empty level, its LUMO is a state of its box. The dipole is the whole cell's, and is positive where its positive end is on top.", "in_order": [{"state": "the surface before the step", "is": "a minimum", "lengths_Å": {"Ge46–Ge40": 2.43}, "bonded_neighbours_Å": {"Ge40": "Ge49 2.42, Ge50 2.42, Ge46 2.43, Ge31 2.49", "Ge46": "F64 1.73, F73 1.75, F74 2.31, Ge37 2.43, Ge40 2.43"}, "loewdin_charges_e": {"Ge40": -0.08, "Ge46": 1.14, "mean of all atoms": 0.03}, "gap_eV": {"r²SCAN+rVV10": 1.49, "HSE06-D3(BJ)": 1.86}, "band_edges_from_the_vacuum_eV": {"r²SCAN+rVV10": {"highest_filled": -7.54, "lowest_empty": -6.05}, "HSE06-D3(BJ)": {"highest_filled": -7.86, "lowest_empty": -6.0}}, "dipole_e_Å": -1.97}, {"state": "the arriving gas", "is": "a molecule of HCl", "lengths_Å": {"Cl75–H76": 1.28}, "stiff_vibrations_per_cm": [2973], "bonded_neighbours_Å": {"Cl75": "H76 1.28", "H76": "Cl75 1.28"}, "loewdin_charges_e": {"Cl75": -0.19, "H76": 0.28, "mean of all atoms": 0.05}, "homo_lumo_gap_eV": {"r²SCAN+rVV10": 7.77, "HSE06-D3(BJ)": 8.29}}, {"state": "the adsorbed complex", "is": "a minimum off the path, the lowest that was found with the gas whole, which may lie at another site", "energy_eV": -0.26, "lengths_Å": {"Cl75–H76": 1.28, "Cl75–F67": 2.8, "H76–F68": 2.31}, "stiff_vibrations_per_cm": [2914], "bonded_neighbours_Å": {"F67": "Ge49 1.74", "F68": "Ge50 1.74", "Cl75": "H76 1.28", "H76": "Cl75 1.28"}, "loewdin_charges_e": {"F67": -0.45, "F68": -0.45, "Cl75": -0.15, "H76": 0.28, "mean of all atoms": 0.03}, "gap_eV": {"r²SCAN+rVV10": 1.48, "HSE06-D3(BJ)": 1.85}, "dipole_e_Å": -1.81}, {"state": "the path's start", "is": "a minimum", "energy_eV": -0.22, "lengths_Å": {"Ge46–Cl75": 3.44, "Ge40–H76": 4.02, "Cl75–H76": 1.28, "Ge46–Ge40": 2.44}}, {"state": "saddle 1", "is": "a saddle", "energy_eV": 0.86, "lengths_Å": {"Ge46–Cl75": 2.61, "Ge40–H76": 3.23, "Cl75–H76": 1.32, "Ge46–Ge40": 3.62}, "angles_deg": {"H76–Cl75–Ge46": 114, "Ge40–Ge46–Cl75": 75, "Cl75–H76–Ge40": 108, "Ge46–Ge40–H76": 59}, "imaginary_wavenumber_per_cm": 27, "stiff_vibrations_per_cm": [2388], "bonded_neighbours_Å": {"Ge40": "Ge49 2.44, Ge50 2.45, Ge31 2.47", "Ge46": "F64 1.72, F73 1.76, Cl75 2.61, Ge37 2.88", "Cl75": "H76 1.32, Ge46 2.61", "H76": "Cl75 1.32"}, "loewdin_charges_e": {"Ge40": -0.18, "Ge46": 1.09, "Cl75": -0.01, "H76": 0.29, "mean of all atoms": 0.03}, "gap_eV": {"r²SCAN+rVV10": 0.78, "HSE06-D3(BJ)": 1.1}, "dipole_e_Å": -1.61, "other_bonds_since_the_reactants": "Ge46–F74 parted"}, {"state": "intermediate 1", "is": "a minimum", "energy_eV": 0.85, "lengths_Å": {"Ge46–Cl75": 2.74, "Ge40–H76": 3.21, "Cl75–H76": 1.31, "Ge46–Ge40": 3.95}, "other_bonds_since_the_reactants": "Ge46–F70 formed, and Ge46–F74 parted"}, {"state": "saddle 2", "is": "a saddle", "energy_eV": 0.98, "lengths_Å": {"Ge46–Cl75": 2.58, "Ge40–H76": 2.37, "Cl75–H76": 1.31, "Ge46–Ge40": 4.19}, "angles_deg": {"H76–Cl75–Ge46": 93, "Ge40–Ge46–Cl75": 59, "Cl75–H76–Ge40": 159, "Ge46–Ge40–H76": 44}, "imaginary_wavenumber_per_cm": 75, "stiff_vibrations_per_cm": [2468], "bonded_neighbours_Å": {"Ge40": "Ge50 2.43, Ge49 2.45, Ge31 2.46", "Ge46": "F64 1.71, F73 1.75, F70 2.26, Cl75 2.58, Ge37 2.75", "Cl75": "H76 1.31, Ge46 2.58", "H76": "Cl75 1.31"}, "loewdin_charges_e": {"Ge40": -0.22, "Ge46": 1.17, "Cl75": 0.04, "H76": 0.23, "mean of all atoms": 0.03}, "gap_eV": {"r²SCAN+rVV10": 0.94, "HSE06-D3(BJ)": 1.28}, "dipole_e_Å": -1.65, "other_bonds_since_the_reactants": "Ge46–F70 formed, and Ge46–F74 parted"}, {"state": "the path's end", "is": "a minimum", "energy_eV": -0.06, "lengths_Å": {"Ge46–Cl75": 2.13, "Ge40–H76": 1.5, "Cl75–H76": 2.78, "Ge46–Ge40": 4.02}, "stiff_vibrations_per_cm": [2287], "bonded_neighbours_Å": {"Ge40": "H76 1.50, Ge50 2.40, Ge49 2.40, Ge31 2.42", "Ge46": "F64 1.71, F73 1.74, Cl75 2.13, Ge37 2.49", "Cl75": "Ge46 2.13", "H76": "Ge40 1.50"}, "loewdin_charges_e": {"Ge40": 0.02, "Ge46": 1.26, "Cl75": -0.16, "H76": 0.0, "mean of all atoms": 0.03}, "gap_eV": {"r²SCAN+rVV10": 1.46, "HSE06-D3(BJ)": 1.83}, "dipole_e_Å": -1.93}]}, "structures": {"about": "Positions in Å of the reacting groups and the atoms that hold them, with the vacuum along +z. The minima and saddles are r²SCAN+rVV10's. The slab is periodic in its plane, so two bonded atoms may be printed a cell apart.", "the path's start": "Ge31 5.98 8.07 11.79; Ge37 1.96 8.24 14.16; Ge40 6.06 8.23 14.34; Ge46 3.96 7.67 15.42; Ge49 8.10 6.98 14.84; Ge50 6.06 10.60 14.88; F64 3.75 8.76 16.76; F70 -0.08 6.99 16.57; F73 3.88 6.09 16.16; F74 4.07 6.26 13.59; Cl75 6.23 7.98 17.99; H76 7.32 7.30 18.04", "saddle 1": "Ge31 6.00 8.08 11.71; Ge37 1.89 8.22 14.11; Ge40 5.63 7.88 14.14; Ge46 3.04 7.45 16.64; Ge49 7.87 7.09 14.70; Ge50 5.97 10.23 14.74; F64 2.38 7.65 18.21; F70 0.12 6.93 16.56; F73 3.19 5.70 16.55; F74 3.20 6.24 13.96; Cl75 5.28 7.61 17.97; H76 6.35 7.36 17.24", "saddle 2": "Ge31 6.00 8.08 11.69; Ge37 1.89 8.23 14.12; Ge40 5.61 7.94 14.12; Ge46 2.36 7.43 16.71; Ge49 7.83 7.10 14.72; Ge50 5.97 10.26 14.73; F64 1.94 7.83 18.32; F70 0.13 7.17 16.47; F73 2.37 5.69 16.70; F74 3.32 6.21 14.20; Cl75 4.79 7.41 17.61; H76 5.32 7.41 16.41", "the path's end": "Ge31 6.03 8.10 11.57; Ge37 1.89 8.27 14.35; Ge40 6.01 8.12 13.99; Ge46 2.91 7.37 16.44; Ge49 7.99 7.02 14.79; Ge50 5.88 10.38 14.79; F64 2.09 8.16 17.72; F70 -0.35 6.96 16.56; F73 2.30 5.74 16.49; F74 3.30 6.10 14.04; Cl75 4.93 7.16 17.09; H76 4.78 7.32 14.32"}, "notes_on_the_results": {"doubts": ["By intermediate 1, Ge46–F74 parted too. The equation doesn't show that, and the energies include it."]}, "run_times": ["r²SCAN+rVV10 relaxation, with the learned potential PET-MAD choosing the steps, 11 runs (72 to 76 atoms): 61 to 517 s each on 16 vCPUs (AMD EPYC, Intel Xeon).", "r²SCAN+rVV10 single point, with a search for lower electronic states, 16 runs (72 to 76 atoms): 110 to 458 s each on 16 vCPUs (AMD EPYC, AMD EPYC 9755, Intel Xeon, Intel Xeon 6975P-C).", "search for the lowest product with the learned potential PET-MAD and D3(BJ), 2 runs (74 to 76 atoms): 159 to 198 s each on 16 vCPUs (AMD EPYC).", "r²SCAN+rVV10 relaxation of a molecule in the DFT code, with the learned potential PET-MAD choosing the steps, 2 runs (2 atoms): 14 to 16 s each on 8 vCPUs (AMD EPYC).", "r²SCAN+rVV10 single point of a molecule in the DFT code, with a search for lower electronic states, 2 runs (2 atoms): 14 to 18 s each on 8 vCPUs (AMD EPYC).", "relaxations with the learned potential PET-MAD and D3(BJ) (74 atoms): 151 s on 8 vCPUs (AMD EPYC).", "search for the step's paths with the learned potential PET-MAD and D3(BJ) (76 atoms): 3,382 s on 16 vCPUs (AMD EPYC).", "starts for a second search with the learned potential PET-MAD and D3(BJ) (76 atoms): 199 s on 8 vCPUs (AMD EPYC).", "searches for saddles and their ends with a learned potential, and not DFT (76 atoms): 79 s on one shared H100.", "single points on a second search's paths with the learned potential PET-MAD and D3(BJ) (76 atoms): 28 s on 4 vCPUs (Intel Xeon).", "r²SCAN+rVV10 search for saddles and their ends in the DFT code, with the learned potential PET-MAD choosing the steps (76 atoms): 1,888 s on 16 vCPUs (AMD EPYC).", "first guesses at the step's saddles with the learned potential PET-MAD and D3(BJ) (76 atoms): 422 s on 16 vCPUs (AMD EPYC).", "relaxations with a learned potential, and not DFT (76 atoms): 27 s on one shared H100.", "checks of the proposed structures with the learned potential PET-MAD and D3(BJ) (76 atoms): 22 s on 8 vCPUs (AMD EPYC).", "rev-vdW-DF2 single point, with a search for lower electronic states, 2 runs (74 to 76 atoms): 99 to 206 s each on 16 vCPUs (AMD EPYC, Intel Xeon).", "RPBE single point, with a search for lower electronic states, 2 runs (74 to 76 atoms): 65 to 286 s each on 16 vCPUs (AMD EPYC, Intel Xeon).", "HSE06-D3(BJ) single point, with a search for lower electronic states (76 atoms): 827 s on 16 vCPUs (AMD EPYC).", "ωB97M-V single point, with a search for lower electronic states (76 atoms): 3,678 s on 16 vCPUs (Intel Xeon).", "rev-vdW-DF2 single point of a molecule in the DFT code, with a search for lower electronic states (2 atoms): 11 s on 8 vCPUs (AMD EPYC).", "RPBE single point of a molecule in the DFT code, with a search for lower electronic states (2 atoms): 6 s on 8 vCPUs (AMD EPYC).", "HSE06-D3(BJ) single point of a molecule in the DFT code, with a search for lower electronic states (2 atoms): 11 s on 8 vCPUs (AMD EPYC).", "HSE06-D3(BJ) single point, with a search for lower electronic states (74 atoms): 27 s on one H100.", "rev-vdW-DF2 single points on 4 structures in the DFT code, with a search for lower electronic states (76 atoms): 764 s on 16 vCPUs (Intel Xeon).", "RPBE single points on 4 structures in the DFT code, with a search for lower electronic states (76 atoms): 748 s on 16 vCPUs (Intel Xeon).", "HSE06-D3(BJ) single points on 4 structures in the DFT code, with a search for lower electronic states (76 atoms): 2,735 s on 16 vCPUs (AMD EPYC).", "r²SCAN+rVV10 force constants by finite differences in the DFT code, 5 runs (74 to 76 atoms): 646 to 2,043 s each on 16 vCPUs (AMD EPYC, Intel Xeon).", "r²SCAN+rVV10 force constants by finite differences in the DFT code (2 atoms): 23 s on 8 vCPUs (AMD EPYC)."]}